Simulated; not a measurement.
{"formula": "TlCuSnTe3", "space_group": "P2_1/m", "property": "electric field gradients and quadrupole couplings", "method": {"name": "r²SCAN+rVV10", "program": "dft", "known_error": "In our tests on 74 crystals, 83 quadrupole couplings of various elements lay typically 10% from the measured ones, and within 25% four times in five, though small ones can be far off."}, "notes": ["The gradients are for atoms at rest. Vzz is the tensor's principal value of largest size. A coupling is the size of eQVzz/h, for the isotope's tabulated quadrupole moment Q (Stone, IAEA, INDC(NDS)-0833, 2021). A site's number counts its element's sites in the structure's order.", "Spin–orbit coupling is left out, which can move the gradients at and beside Tl, Sn and Te. In our tests it moved some heavy elements' by next to nothing, and Bi's in Bi₂Se₃ by over half.", "We haven't compared a gradient at Tl with measurement, so the known error doesn't cover it."], "caution": "Some of these results are doubtful; see the notes after them.", "structure": {"cell": {"a": 9.502, "b": 4.191, "c": 9.541, "beta": 106.87}, "sites": [["Tl", "2e", 0.2256, 0.25, 0.1897], ["Cu", "2e", 0.5619, 0.25, 0.0648], ["Sn", "2e", 0.1453, 0.25, 0.6712], ["Te", "2e", 0.4706, 0.25, 0.782], ["Te", "2e", 0.8239, 0.25, 0.5451], ["Te", "2e", 0.8532, 0.25, 0.1093]], "relaxed_in": "r²SCAN+rVV10", "starting_structure": "a calculated one from the Alexandria database"}, "values": {"sites": {"Tl": {"Vzz_1e21_V_per_m2": -3.44, "asymmetry": 0.05}, "Cu": {"Vzz_1e21_V_per_m2": 2.23, "asymmetry": 0.08, "Vzz_axis": "towards a neighbouring Te", "isotope": "63Cu", "quadrupole_coupling_size_MHz": 11.9, "highest_NQR_line_MHz": 5.93}, "Sn": {"Vzz_1e21_V_per_m2": -2.69, "asymmetry": 0.3}, "Te1": {"Vzz_1e21_V_per_m2": -21.2, "asymmetry": 0.77}, "Te2": {"Vzz_1e21_V_per_m2": 5.02, "asymmetry": 0.87}, "Te3": {"Vzz_1e21_V_per_m2": -22.6, "asymmetry": 0.21}}}, "ground_state": {"method": "r²SCAN+rVV10", "program": "dft", "energy_above_hull_meV_per_atom": 35, "magnetic_order": "none"}, "notes_on_the_results": {"notes": ["By Löwdin's projections, Cu's d orbitals hold 9.77 electrons, and dxy + dx²−y² − (dxz + dyz)/2 − dz² is +0.06, with z along the axis of Vzz. These counts move charge from anions to cations, so they compare only between sites with like neighbours, and to about 0.03 electron. A positive imbalance makes Vzz more positive, but uneven p orbitals, which aren't counted, often outweigh it.", "At Tl, Sn, Te1, Te2 and Te3, a coarser mesh of k-points may change the gradient by up to a quarter, or by 0.04 × 10²¹ V/m² where it is small.", "Where the asymmetry is near 1, Vzz's sign and axis say little."]}, "run_times": {"this_property": ["r²SCAN+rVV10 single point with electric field gradients, 2 runs (12 atoms): 32 s (280 k-points) and 58 s (528 k-points) on 16 vCPUs (Intel Xeon).", "r²SCAN+rVV10 single point (12 atoms, 280 k-points): 34 s on 16 vCPUs (Intel Xeon).", "Together these used 33 vCPU-minutes."]}}